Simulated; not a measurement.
{"formula": "In7Ga2", "space_group": "P-31m", "property": "orbital make-up of the electronic states", "method": {"name": "r²SCAN, with Löwdin's projections of the states", "program": "our DFT code", "known_error": "In our tests on 61 crystals, our DFT code and VASP agreed within 0.05 eV on a centre and 1 point on a share nine times in ten, but another choice of orbitals often changes a share by 10 to 60% of itself, and typically moves a centre by 0.1 eV, or by 0.3 for an early metal's d and 0.7 for a metal's p."}, "notes": ["Our DFT code projects the states on free atoms' orbitals, made orthogonal by Löwdin's method, and our own script averages over energy, so counts and shares are approximate.", "A shell's centre is the mean energy of the middle 80% of its filled states, over all its element's atoms, and its marks are the means around their 10% and 90% points. Its count includes its share of the bonds, so a formally empty shell has one too.", "Energies are from the Fermi level, and states are counted down to −17 eV. A shell may have gaps between its marks, so its centre is a mean and needn't be a level. Weight in a distant band can pull a mark far out, and the centre too.", "Densities of states are of both spins, and are converged to about 5%, except beside narrow peaks and in dips. Those at the Fermi level are averaged over about 0.1 eV, so beside a steep edge they take in its tail.", "The rest of the states lies in shells that aren't named, such as most elements' outer s, or in no orbital, as between the atoms.", "These states are calculated without spin–orbit coupling, which would split In 5p."], "values": {"filled_shells": {"In 5s": {"electrons_per_atom": 1.2, "centre_eV": -4.89, "lower_mark_eV": -8.5, "upper_mark_eV": -1.3}, "In 5p": {"electrons_per_atom": 1.7, "centre_eV": -3.43, "lower_mark_eV": -7.9, "upper_mark_eV": -0.6}, "Ga 4s": {"electrons_per_atom": 1.3, "centre_eV": -5.72, "lower_mark_eV": -8.9, "upper_mark_eV": -1.7}, "Ga 4p": {"electrons_per_atom": 1.9, "centre_eV": -3.21, "lower_mark_eV": -7.4, "upper_mark_eV": -0.5}}, "states_at_the_fermi_level_per_eV_per_atom": 0.4, "mean_states_per_eV_per_atom_in_ranges_from_the_fermi_level": {"−1.5 to 0 eV": 0.44, "−0.3 to 0 eV": 0.39, "0 to 0.3 eV": 0.39, "0 to 1.5 eV": 0.48}, "shares_at_the_fermi_level_percent": {"In 5p": 56, "Ga 4p": 20, "In 5s": 18, "Ga 4s": 4, "the rest": 2}, "states_at_the_fermi_level_per_eV_per_atom_of_its_element": {"In 5s": 0.093, "In 5p": 0.29, "Ga 4s": 0.066, "Ga 4p": 0.35}}, "structure": {"cell": {"a": 7.965, "c": 4.239}, "sites": [["In", "1a", 0, 0, 0], ["In", "6k", 0.3424, 0, 0.2997], ["Ga", "2c", "1/3", "2/3", 0]], "relaxed_in": "r²SCAN", "starting_structure": "a calculated one from the Alexandria database"}, "ground_state": {"method": "r²SCAN", "program": "our DFT code", "energy_above_hull_meV_per_atom": 74, "magnetic_order": "none"}, "notes_on_the_results": {"notes": ["Within 1.5 eV of the Fermi level the density of states, per eV and atom and averaged over about 0.1 eV, is highest (0.56) at +1.35 eV. Within 1.5 eV of the Fermi level it is lowest (0.39) at −0.10 eV."]}, "run_times": {"this_property": ["Our DFT code, r²SCAN single point with density of states (9 atoms, 225 k-points, 1,600-point k-mesh for the density of states): 13 s on 16 vCPUs (AMD EPYC)."]}}